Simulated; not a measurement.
{"formula": "TaNbS", "space_group": "P4/nmm", "property": "Bader charges", "method": {"name": "r²SCAN, with Bader's analysis of the density", "program": "our DFT code", "known_error": "In our tests on over 100 crystals, our DFT code's and VASP's mean charges of an element differed by 0.01 e in the median, and by about 0.3 e at most, in perchlorates, where our DFT code's match a calculation with all the electrons."}, "notes": ["A Bader charge is not an oxidation state: in a salt it's usually smaller, and in an alloy it also counts how the atoms share the space.", "Our own script averages the atoms' charges, and gives any maximum of the density on a bond between two like atoms of a non-metal or metalloid to those atoms.", "Electrons between the atoms, as in an electride, count as an atom's unless the density has a maximum there.", "The values leave out spin–orbit coupling."], "values": {"mean_charges_e": {"Ta": 0.26, "Nb": 0.89, "S": -1.15}, "mean_basin_volumes_Å3": {"Ta": 17.1, "Nb": 15.1, "S": 19.7}}, "structure": {"origin_choice": 2, "cell": {"a": 3.33, "c": 9.358}, "sites": [["Ta", "2c", 0.25, 0.25, 0.0838], ["Nb", "2c", 0.25, 0.25, 0.7306], ["S", "2c", 0.25, 0.25, 0.3689]], "relaxed_in": "r²SCAN", "starting_structure": "a calculated one from the Open Quantum Materials Database"}, "ground_state": {"method": "r²SCAN", "program": "our DFT code", "energy_above_hull_meV_per_atom": 9, "magnetic_order": "none"}, "run_times": {"this_property": ["Our DFT code, r²SCAN single point with Bader charges (6 atoms, 864 k-points): 21 s on 4 vCPUs (AMD EPYC)."]}}